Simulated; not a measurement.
{"subject": "3C-SiC with Ga on 6.25% of the Si sites (3.0×10²¹ cm⁻³)", "series": ["Dopants on 6.25% of the Si sites of 3C-SiC (3.0×10²¹ cm⁻³)", "Ga on Si in 3C-SiC"], "host": {"name": "3C-SiC", "space_group": "F-43m", "conventional_vectors_ang": {"a": [4.357, 0.0, 0.0], "b": [0.0, 0.0, 4.357], "c": [0.0, -4.357, 0.0]}, "about": "Its lattice was relaxed beforehand in our DFT code, with r²SCAN.", "conduction_edge_at": "X", "valence_edge_at": "Γ"}, "cell": {"about": "One neutral dopant in a periodic cell with the undoped lattice, so the dopants form an ordered array, all of them substitutional, with no pairs, clusters or compensating defects. It doesn't show whether so much can be dissolved, or how much of it would be active in a real sample. In particular, one neutral dopant can't form a negative DX centre by taking another's electron.", "formula": "Si15C16Ga", "nearest_dopants_apart_ang": 7.5, "vectors_ang": [[-4.357, 4.357, 4.357], [4.357, -4.357, 4.357], [4.357, 4.357, -4.357]]}, "structure": {"method": "r²SCAN in VASP 6.6.1 (our patched build), on a k-mesh of 4×4×4, shifted off Γ, with our own optimiser. PBEsol first relaxed 6 starts with no symmetry in a cell of 64 atoms: the dopant on its site, with its neighbours moved out or in, with a bond broken in either of two ways, and shaken. r²SCAN then relaxed the lowest few there, each with the symmetry that it nearly had, and the best once more with no symmetry and a bond stretched. The lowest, and up to three others that might be lower at this concentration, were then relaxed in this cell. A form with less symmetry is taken only if it's lower by about 0.03 eV. In r²SCAN, a dopant whose valence differs from the replaced atom's began with a moment, and unless one is given lost it, or was lower without it. A hybrid's own relaxation, which wasn't run, might trap a carrier that this leaves free.", "site": "Si site, beside 4 C", "point_group": "-43m", "keeps_the_site's_symmetry": true, "dopant's_move_ang": 0.0, "bonds_ang": ["C 1.997", "C 1.997", "C 1.997", "C 1.997"], "the_replaced_atom's_bonds_ang": ["C 1.887", "C 1.887", "C 1.887", "C 1.887"], "atoms_near_the_dopant_ang": ["Ga 0.000 0.000 0.000", "C 1.153 -1.153 -1.153", "C -1.153 -1.153 1.153", "C -1.153 1.153 -1.153", "C 1.153 1.153 1.153", "Si -0.007 -2.184 2.184", "Si -0.007 2.184 -2.184", "Si -2.184 -0.007 2.184", "Si 2.184 2.184 0.007", "Si 2.184 0.007 2.184", "Si -2.184 2.184 -0.007", "Si 0.007 2.184 2.184", "Si 0.007 -2.184 -2.184", "Si 2.184 -0.007 -2.184", "Si 2.184 -2.184 -0.007", "Si -2.184 0.007 -2.184", "Si -2.184 -2.184 0.007", "C 1.080 -3.265 1.080", "C 1.080 1.080 -3.265", "C -1.080 -1.080 -3.265", "C -1.080 -3.265 -1.080", "C -3.265 -1.080 -1.080", "C 3.265 1.080 -1.080", "C 3.265 -1.080 1.080", "C 1.080 3.265 -1.080", "C 1.080 -1.080 3.265", "C -3.265 1.080 1.080", "C -1.080 3.265 1.080", "C -1.080 1.080 3.265"]}, "lattice_strain": {"method": "r²SCAN in VASP 6.6.1 (our patched build): the doped cell's stress, less the undoped cell's and corrected for the plane waves' cutoff and the forces left on its atoms, over the host's stiffness. This is the strain that would free the cell, to first order, averaged over the dopant's orientations. It includes the free carriers' own effect. The bands below are at the undoped lattice, and the gap's further change is the undoped host's under this strain, in r²SCAN.", "known_error": "Against measured lattices, for 17 dopants in Si, Ge, diamond, GaAs, GaSb and two oxides, the median error in the strain over the dopants' density was 0.25 Å³, or 9%, with every sign right, which passed our check. In those oxides, Nb's in SrTiO₃ was 1% too large, and Sn's in In₂O₃ 37% too small. It has no layered host.", "mean_linear_strain_percent": 0.421, "linear_strain_over_the_dopants'_density_ang3": 1.39, "gap's_further_change_eV": 0.008}, "bands": {"method": "Each method is a self-consistent run in VASP 6.6.1 (our patched build) on the structure above, with a Gaussian smearing of 0.08 eV and no spin–orbit coupling. Our own script unfolds its orbitals by projecting them on the host's Bloch states. A doped cell's band edge is where most of the weight of the host's edge state has gone, so the dopant's own states may lie in the gap beyond it. Where the dopant splits degenerate states, an edge or valley is the mean of those that fold onto one k-point of the cell. Changes are from the same cell with no dopant, and an edge's own shift is against the mean potential at the cores of the host's atoms beyond the dopant's neighbours. A share on an atom is that of the weight within all the atoms' spheres. Carriers count as free where over half of their orbital (or 35%, if that gives a whole number of them) lies on the host's few states nearest the edge, or nearly all on its nearest dozen, and the edge itself holds some. Two filled orbitals that share one such state evenly count as one. The plane waves reach 430 eV, with the PAW files C_GW, Ga_d_GW and Si_GW. The undoped host's Fermi surface for that many carriers comes from fine k-meshes of its primitive cell, in the same method, at 0 K, and gives the rigid bands' values. The unfolded band's shift and slope at 4 pairs of k-points then give the values with the dopant, and those with the same carriers in a uniform background in its place. Those points lie away from the array's Bragg planes, on HSE06's surface for the nearest of 0.5, 1, 2 or 3 carriers in the cell. An ordered array also slows an orbital just by mixing in the host's states that it folds nearby, as a random alloy wouldn't. So the slope is divided by that which the same mixture of up to 14 of the nearest would have in the rigid bands. The Fermi level and the edges keep the array's repulsion between those states, except among nearly level ones, whose mean is taken. The optical mass is ne²/ε₀ωp², with ωp unscreened, so a measured plasma edge lies lower by about √ε∞. It has no enhancement by phonons. None of these functionals has the carriers' dynamical screening, which narrows a real doped crystal's gap, and only the hybrid has part of their exchange. The array folds host states near the valence edge onto each other, and the dopant's self-consistent potential mixes them. The scattering potential is the root-mean-square matrix element between those that first become nearly level, about 0.17 eV from the edge and 1.02 Å⁻¹ apart, times the cell's volume. Where a second band is nearly level at the same wavevector, the mean includes the element with it too, which may be zero by symmetry. In the Born approximation the rate of scattering between them goes as its square. It isn't a mobility, and says nothing of scattering between other states. It's left out where the dopant mixes them strongly with further levels.", "known_error": "The masses missed our check against measured plasma energies: for 10 pairs of host and dopant, HSE06's median error was 32%, and the meta-GGAs' 19 to 34%. In HSE06, Mo in In₂O₃ got no mass, and counts as a miss. P in Ge was within 1%, Sn in In₂O₃ about 10% too light, C in GaAs 45% too heavy, and Nb in SrTiO₃ 65% too light. Two labs' masses for Al in ZnO themselves differ by a factor of 1.8. The rise of the absorption edge, or of the Fermi level over the valence edge, missed our check: for 10 donors in oxides and GaN, HSE06's was always above the measured one, by a median of 0.24 eV, or 82%, and the meta-GGAs' by 0.23 to 0.29 eV. It had the right order in 39 of the 41 pairs of one lab's samples that differ by over 0.05 eV. The gap's narrowing by carriers missed our check: for Si in β-Ga₂O₃ and Zn in GaAs, HSE06 gave only about 12% of that inferred from measurements, and the meta-GGAs about 5%. In our tests on F in ZnO and Al in Si, a cutoff of 620 eV with finer grids moved the meta-GGAs' change of gap, Fermi level and mass by at most 1%. For Al in 54 atoms of Si, a finer k-mesh moved HSE06's by 3%, 1% and under 1%. The array's shape matters. For 147 dopants in two shapes of cell, scaled to one concentration, r²SCAN's change of gap differed by a median of 0.012 eV (28% of it), and for one in ten by over 0.04 eV, or more than its own size. Between two shapes of cell, for 120 donors and acceptors in r²SCAN, the dopant's effect on the Fermi level differed by a median of 0.006 eV (2% of its depth), and for one in ten by over 0.04 eV (9%). Its effect on the mass differed by under 4% of the mass for nine in ten.", "HSE06, a screened hybrid": {"k_mesh": "3×3×3, through Γ", "spin": "It was run without spin.", "outcome": "Each dopant gives 1 free hole to the host's valence band, or 3.0×10²¹ cm⁻³.", "undoped_gap_eV": 2.223, "gap_change_eV": -0.09, "conduction_edge": {"shift_eV": 0.205, "weight_kept_percent": 97, "on_the_dopant_percent": 4.4}, "valence_edge": {"shift_eV": 0.294, "weight_kept_percent": 86, "on_the_dopant_percent": 6.3, "split_between": [{"shift_eV": -0.757, "weight_percent": 11}, {"shift_eV": 0.294, "weight_percent": 86}]}, "free_holes": {"with_the_dopant": {"fermi_level_below_the_valence_edge_eV": 0.232, "fermi_level_below_the_conduction_edge_eV": 2.365, "optical_mass_in_electron_masses": 0.704, "unscreened_plasma_energy_eV": 2.43}, "undoped_in_a_uniform_background": {"gap_change_eV": -0.011, "fermi_level_below_the_valence_edge_eV": 0.294, "optical_mass_in_electron_masses": 0.686, "unscreened_plasma_energy_eV": 2.46}, "undoped_with_rigid_bands": {"fermi_level_below_the_valence_edge_eV": 0.271, "optical_mass_in_electron_masses": 0.701, "unscreened_plasma_energy_eV": 2.44, "states_at_the_fermi_level_per_eV_cm3": 1.5e+22}}, "band_at_the_fermi_surface": {"slope_over_the_undoped_band's": 1.0, "at_each_pair_of_k_points": [1.07, 1.02, 0.98, 0.96], "with_only_the_seven_nearest_put_down_to_the_array": 0.98, "with_the_array's_own_slowing": 0.91, "weight_kept_percent": 71, "on_the_dopant_percent": 7.9, "mostly_in_its_shell": "p", "on_the_replaced_atom_when_undoped_percent": 1.8}, "scattering_potential_for_holes_eV_ang3": 66.0}, "r²SCAN, a meta-GGA": {"k_mesh": "6×6×6, shifted off Γ", "spin": "It was started with a moment, and lost it.", "outcome": "Each dopant gives 1 free hole to the host's valence band, or 3.0×10²¹ cm⁻³.", "undoped_gap_eV": 1.72, "gap_change_eV": 0.011, "conduction_edge": {"shift_eV": 0.203, "weight_kept_percent": 97, "on_the_dopant_percent": 4.4}, "valence_edge": {"shift_eV": 0.192, "weight_kept_percent": 87, "on_the_dopant_percent": 6.1, "split_between": [{"shift_eV": -0.743, "weight_percent": 10}, {"shift_eV": 0.192, "weight_percent": 87}]}, "free_holes": {"with_the_dopant": {"fermi_level_below_the_valence_edge_eV": 0.207, "fermi_level_below_the_conduction_edge_eV": 1.938, "optical_mass_in_electron_masses": 0.757, "unscreened_plasma_energy_eV": 2.35}, "undoped_in_a_uniform_background": {"gap_change_eV": 0.077, "fermi_level_below_the_valence_edge_eV": 0.261, "optical_mass_in_electron_masses": 0.735, "unscreened_plasma_energy_eV": 2.38}, "undoped_with_rigid_bands": {"fermi_level_below_the_valence_edge_eV": 0.263, "optical_mass_in_electron_masses": 0.728, "unscreened_plasma_energy_eV": 2.39, "states_at_the_fermi_level_per_eV_cm3": 1.6e+22}, "rigid_bands'_change_with_spin_orbit_coupling": {"fermi_level's_depth_eV": 0.005, "optical_mass_percent": 0}}, "band_at_the_fermi_surface": {"slope_over_the_undoped_band's": 0.96, "at_each_pair_of_k_points": [1.03, 0.99, 0.95, 0.93], "with_only_the_seven_nearest_put_down_to_the_array": 0.94, "with_the_array's_own_slowing": 0.89, "weight_kept_percent": 72, "on_the_dopant_percent": 7.8, "mostly_in_its_shell": "p", "on_the_replaced_atom_when_undoped_percent": 1.7}, "scattering_potential_for_holes_eV_ang3": 55.0}, "TASK, a meta-GGA made for band gaps": {"k_mesh": "6×6×6, shifted off Γ", "spin": "It was started with a moment, and lost it.", "outcome": "Each dopant gives 1 free hole to the host's valence band, or 3.0×10²¹ cm⁻³.", "undoped_gap_eV": 1.99, "gap_change_eV": 0.015, "conduction_edge": {"shift_eV": 0.213, "weight_kept_percent": 97, "on_the_dopant_percent": 4.6}, "valence_edge": {"shift_eV": 0.198, "weight_kept_percent": 87, "on_the_dopant_percent": 5.8, "split_between": [{"shift_eV": -0.796, "weight_percent": 10}, {"shift_eV": 0.198, "weight_percent": 87}]}, "free_holes": {"with_the_dopant": {"fermi_level_below_the_valence_edge_eV": 0.217, "fermi_level_below_the_conduction_edge_eV": 2.221, "optical_mass_in_electron_masses": 0.718, "unscreened_plasma_energy_eV": 2.41}, "undoped_in_a_uniform_background": {"gap_change_eV": 0.082, "fermi_level_below_the_valence_edge_eV": 0.273, "optical_mass_in_electron_masses": 0.698, "unscreened_plasma_energy_eV": 2.44}, "undoped_with_rigid_bands": {"fermi_level_below_the_valence_edge_eV": 0.274, "optical_mass_in_electron_masses": 0.692, "unscreened_plasma_energy_eV": 2.45, "states_at_the_fermi_level_per_eV_cm3": 1.5e+22}}, "band_at_the_fermi_surface": {"slope_over_the_undoped_band's": 0.96, "at_each_pair_of_k_points": [1.03, 0.99, 0.95, 0.93], "with_only_the_seven_nearest_put_down_to_the_array": 0.95, "with_the_array's_own_slowing": 0.89, "weight_kept_percent": 72, "on_the_dopant_percent": 7.5, "mostly_in_its_shell": "p", "on_the_replaced_atom_when_undoped_percent": 1.7}, "scattering_potential_for_holes_eV_ang3": 57.0}, "LAK, a meta-GGA made for gaps and bonding": {"k_mesh": "6×6×6, shifted off Γ", "spin": "It was started with a moment, and lost it.", "outcome": "Each dopant gives 1 free hole to the host's valence band, or 3.0×10²¹ cm⁻³.", "undoped_gap_eV": 2.134, "gap_change_eV": -0.018, "conduction_edge": {"shift_eV": 0.195, "weight_kept_percent": 97, "on_the_dopant_percent": 4.3}, "valence_edge": {"shift_eV": 0.213, "weight_kept_percent": 86, "on_the_dopant_percent": 6.5, "split_between": [{"shift_eV": -0.733, "weight_percent": 11}, {"shift_eV": 0.213, "weight_percent": 86}]}, "free_holes": {"with_the_dopant": {"fermi_level_below_the_valence_edge_eV": 0.208, "fermi_level_below_the_conduction_edge_eV": 2.324, "optical_mass_in_electron_masses": 0.763, "unscreened_plasma_energy_eV": 2.34}, "undoped_in_a_uniform_background": {"gap_change_eV": 0.082, "fermi_level_below_the_valence_edge_eV": 0.265, "optical_mass_in_electron_masses": 0.737, "unscreened_plasma_energy_eV": 2.38}, "undoped_with_rigid_bands": {"fermi_level_below_the_valence_edge_eV": 0.267, "optical_mass_in_electron_masses": 0.73, "unscreened_plasma_energy_eV": 2.39, "states_at_the_fermi_level_per_eV_cm3": 1.6e+22}}, "band_at_the_fermi_surface": {"slope_over_the_undoped_band's": 0.96, "at_each_pair_of_k_points": [1.02, 0.98, 0.94, 0.92], "with_only_the_seven_nearest_put_down_to_the_array": 0.94, "with_the_array's_own_slowing": 0.87, "weight_kept_percent": 70, "on_the_dopant_percent": 8.2, "mostly_in_its_shell": "p", "on_the_replaced_atom_when_undoped_percent": 1.8}, "scattering_potential_for_holes_eV_ang3": 59.0, "notes": ["The mass with the dopant is rough, and may change much with the cell, since the band keeps only 70% of its weight at the sampled k-points."]}, "agreement": "The methods agree on the number of free carriers. At the undoped lattice the gap narrows in HSE06 and LAK, and widens in r²SCAN and TASK. Against the rigid bands', the optical mass changes by no more than 8% in HSE06, r²SCAN, TASK and LAK."}, "run_times": ["PBEsol relaxation of a doped cell in VASP, 6 runs (64 atoms): 160 to 237 s each on 8 vCPUs (AMD EPYC, Intel Xeon).", "r²SCAN relaxation of a doped cell in VASP (64 atoms): 606 s on 16 vCPUs (AMD EPYC).", "r²SCAN relaxation of a doped cell in VASP (64 atoms): 1,460 s on 32 vCPUs (AMD EPYC).", "r²SCAN relaxation of a doped cell in VASP, 2 runs (32 atoms): 208 to 427 s each on 8 vCPUs (AMD EPYC).", "r²SCAN bands of the doped cell in VASP (32 atoms): 183 s on 8 vCPUs (AMD EPYC).", "r²SCAN stress of the doped cell in VASP (32 atoms): 456 s on 8 vCPUs (AMD EPYC).", "r²SCAN stress of the undoped cell in VASP (32 atoms): 257 s on 8 vCPUs (AMD EPYC).", "r²SCAN bands of the doped cell in VASP (32 atoms): 198 s on 16 vCPUs (Intel Xeon).", "r²SCAN bands of the undoped cell in VASP (32 atoms): 276 s on 8 vCPUs (AMD EPYC).", "r²SCAN bands of the undoped cell with carriers in a uniform background in VASP (32 atoms): 284 s on 8 vCPUs (AMD EPYC).", "TASK bands of the doped cell in VASP (32 atoms): 346 s on 16 vCPUs (Intel Xeon).", "TASK bands of the undoped cell in VASP (32 atoms): 304 s on 8 vCPUs (AMD EPYC).", "TASK bands of the undoped cell with carriers in a uniform background in VASP (32 atoms): 198 s on 8 vCPUs (AMD EPYC).", "LAK bands of the doped cell in VASP (32 atoms): 368 s on 16 vCPUs (Intel Xeon).", "LAK bands of the undoped cell in VASP (32 atoms): 337 s on 8 vCPUs (AMD EPYC).", "LAK bands of the undoped cell with carriers in a uniform background in VASP (32 atoms): 338 s on 8 vCPUs (AMD EPYC).", "HSE06 bands of the doped cell in VASP (32 atoms): 974 s on 32 vCPUs (Intel Xeon).", "HSE06 bands of the undoped cell in VASP (32 atoms): 703 s on 32 vCPUs (AMD EPYC).", "HSE06 bands of the undoped cell with carriers in a uniform background in VASP (32 atoms): 733 s on 32 vCPUs (AMD EPYC)."]}